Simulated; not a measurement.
{"formula": "LaNdOs2P2O2", "space_group": "P4mm", "property": "relaxed structure and formation energy", "method": {"name": "r²SCAN", "program": "our DFT code", "known_error": "On compounds of trivalent lanthanides with 4f in the core in our tests, it missed measured volumes by 1.5% and five formation enthalpies by 0.1 eV per atom on average. Its competing phases and elements may have used any of our builds. Put on one zero, their energies agreed within 0.13 meV per atom in nine of ten, but about one magnetic run in fifty ended in another state."}, "notes": ["A learned potential took the relaxation's first steps, and DFT finished it. No distortion of lower symmetry was looked for, except any that an order of spins or orbitals brings, so the crystal may be unstable against one.", "The values with spin–orbit coupling rest on a further run, with no atom moved. All the others leave it out. The coupling's change in the states at the Fermi level is from a coarse mesh of k-points, which in our tests left it up to 0.06 per eV per atom off.", "The hull is built from a list of measured and predicted phases of these elements, in the same method. Most of those were relaxed by a learned potential and then loosely by DFT, which in a few left the potential's cell as it was.", "The states at the Fermi level are averaged over about 0.1 eV.", "A label such as P1 counts that element's sites, in the structure's order.", "Our list of phases has no other structure of this formula, so none was compared.", "Nd is calculated as trivalent, with its 4f electrons held in the core, so their moment and levels are left out. Its PAW file is pslibrary's, regenerated with an added f projector that was set by agreement with VASP.", "Holding 4f in the core leaves false steps in formation energy from one lanthanide to the next. In our tests against measurement, and relative to La₂O₃, the sesquioxides in plain r²SCAN are bound too weakly by 0.4 eV for each Pr, 0.25 for Nd and 0.1 for Sm, and too strongly by up to 0.1 for Tb to Er and 0.2 for Tm. Gd's and Lu's, with 4f in the valence, are 0.15 and 0.2 too weak on that scale. The steps are smaller in alloys. The energy above the hull mostly cancels these steps. A frozen 4f shell overstates the lanthanides' contraction.", "Its values with spin–orbit coupling are our DFT code's without it, plus the changes that VASP finds in r²SCAN, since our DFT code can't add it with our PAW files that hold 4f electrons in the core."], "values": {"formation_energy_eV_per_atom": -2.051, "energy_above_hull_meV_per_atom": 0, "band_gap_eV": 0.0, "states_at_fermi_level_per_eV_per_atom": 0.18, "unenhanced_sommerfeld_coefficient_mJ_per_K2_per_mol_of_atoms": 0.43, "density_g_per_cm3": 9.16, "volume_Å3_per_atom": 17.17, "magnetic_order_without_4f_moments": "none", "formation_energy_with_spin_orbit_eV_per_atom": -2.045, "band_gap_with_spin_orbit_eV": 0.0, "states_at_fermi_level_with_spin_orbit_per_eV_per_atom": 0.17, "dimensions_of_bonding": 3, "is_polar": true, "nearest_neighbours_Å": {"Nd–O": 2.34, "Os–P": 2.34, "La–O": 2.36}, "neighbours": {"La": "4 O at 2.36 Å and 4 P at 3.41 Å", "Nd": "4 O at 2.34 Å and 4 P at 3.37 Å", "Os": "4 P at 2.34 Å and 4 Os at 2.86 Å [OsP₄ tetrahedron, angles 105 to 120°]", "P1": "4 Os at 2.34 Å and 4 Nd at 3.37 Å", "P2": "4 Os at 2.34 Å and 4 La at 3.41 Å", "O": "2 Nd at 2.34 Å and 2 La at 2.36 Å"}, "shortest_distances_of_other_pairs_Å": {"Nd–Os": 3.58, "La–Os": 3.65, "La–Nd": 3.74}, "lowest_mixture_of_other_formulas": [{"formula": "LaOsPO", "space_group": "P4/nmm", "share_of_atoms": 0.5, "formation_energy_eV_per_atom": -2.088, "structure_is_by_analogy": true}, {"formula": "NdOsPO", "space_group": "P4/nmm", "share_of_atoms": 0.5, "formation_energy_eV_per_atom": -2.013, "structure_is_by_analogy": true}], "energy_above_that_mixture_meV_per_atom": 0}, "structure": {"cell": {"a": 4.043, "c": 8.404}, "sites": [["La", "1a", 0, 0, 0], ["Nd", "1b", 0.5, 0.5, 0.2862], ["Os", "2c", 0.5, 0, 0.6381], ["P", "1a", 0, 0, 0.4986], ["P", "1b", 0.5, 0.5, 0.7792], ["O", "2c", 0.5, 0, 0.1459]], "relaxed_in": "r²SCAN", "before_relaxation": {"source": "a calculated one from the Open Quantum Materials Database", "space_group": "P4mm", "cell": {"a": 4.053, "c": 8.338}, "sites": [["La", "1a", 0, 0, 0], ["Nd", "1b", 0.5, 0.5, 0.2874], ["Os", "2c", 0.5, 0, 0.6397], ["P", "1a", 0, 0, 0.4968], ["P", "1b", 0.5, 0.5, 0.7845], ["O", "2c", 0.5, 0, 0.1461]]}}, "notes_on_the_results": {"notes": ["Through its 4 P and 4 O, La shares faces with 4 La, edges with 4 Nd and 4 Os, and corners with 4 La and 8 Os. Through its 4 P and 4 O, Nd shares faces with 4 Nd, edges with 4 La and 4 Os, and corners with 4 Nd and 8 Os. Through its 4 P, Os shares edges with 2 La, 2 Nd and 4 Os, and corners with 4 La, 4 Nd and 4 Os (Os–P–Os 119 to 120°).", "The formation energy is relative to double hcp La, double hcp Nd, hcp Os, black P (measured enthalpies usually start from red P or else from white P, which lies higher) and O₂ molecules.", "No lower state came from starting with parallel spins.", "Its electrons could fill whole bands, but these overlap the next by at least 0.99 eV."]}, "run_times": {"relaxation_and_ground_state": ["The learned potential PET-OMat, first guess at the structure, which DFT may not use (8 atoms): 11 s on 4 vCPUs (AMD EPYC).", "Our DFT code, r²SCAN single point, 5 runs (8 atoms): from 11 s (64 k-points, spin-polarised) to 38 s (576 k-points) on 4 vCPUs (Intel Xeon), summing to 98 s.", "Our DFT code, r²SCAN relaxation (8 atoms, 294 k-points, 6 steps): 25 s on 4 vCPUs (Intel Xeon).", "Our DFT code, r²SCAN single point with band energies (8 atoms, 300 k-points, bands at 160 k-points): 22 s on 4 vCPUs (Intel Xeon)."]}}